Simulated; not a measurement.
{"formula": "Sr8Si11", "space_group": "Imm2", "property": "electric field gradients and quadrupole couplings", "method": {"name": "r²SCAN", "program": "dft", "known_error": "In our tests on 74 crystals, 83 quadrupole couplings of various elements lay typically 10% from the measured ones, and within 25% four times in five, though small ones can be far off."}, "notes": ["The gradients are for atoms at rest. Vzz is the tensor's principal value of largest size. A coupling is the size of eQVzz/h, for the isotope's tabulated quadrupole moment Q (Stone, IAEA, INDC(NDS)-0833, 2021). A site's number counts its element's sites in the structure's order."], "caution": "Some of these results are doubtful; see the notes after them.", "structure": {"cell": {"a": 4.712, "b": 8.139, "c": 25.536}, "sites": [["Sr", "2a", 0, 0, 0], ["Sr", "2a", 0, 0, 0.2683], ["Sr", "2b", 0, 0.5, -0.0006], ["Sr", "2b", 0, 0.5, 0.2703], ["Sr", "4d", 0, 0.2471, 0.1396], ["Sr", "4d", 0, 0.249, 0.8677], ["Si", "2a", 0, 0, 0.4002], ["Si", "2a", 0, 0, 0.5879], ["Si", "2a", 0, 0, 0.6826], ["Si", "2b", 0, 0.5, 0.4049], ["Si", "2b", 0, 0.5, 0.6824], ["Si", "4d", 0, 0.244, 0.4551], ["Si", "4d", 0, 0.2505, 0.7368], ["Si", "4d", 0, 0.2608, 0.5484]], "relaxed_in": "r²SCAN", "starting_structure": "a guess, made by putting other elements into another crystal's structure, and relaxing or resizing it with learned potentials"}, "values": {"sites": {"Sr1": {"Vzz_1e21_V_per_m2": 2.86, "asymmetry": 0.04, "Vzz_axis": "along c", "isotope": "87Sr", "quadrupole_coupling_size_MHz": 21.1, "highest_NQR_line_MHz": 3.52}, "Sr2": {"Vzz_1e21_V_per_m2": 1.4, "asymmetry": 0.76, "Vzz_axis": "along c (towards a neighbouring Si)", "isotope": "87Sr", "quadrupole_coupling_size_MHz": 10.3, "highest_NQR_line_MHz": 1.64}, "Sr3": {"Vzz_1e21_V_per_m2": 0.74, "asymmetry": 0.67, "Vzz_axis": "along c", "isotope": "87Sr", "quadrupole_coupling_size_MHz": 5.48, "highest_NQR_line_MHz": 0.879}, "Sr4": {"Vzz_1e21_V_per_m2": -2.85, "asymmetry": 0.76, "Vzz_axis": "along b", "isotope": "87Sr", "quadrupole_coupling_size_MHz": 21.0, "highest_NQR_line_MHz": 3.33}, "Sr5": {"Vzz_1e21_V_per_m2": 1.89, "asymmetry": 0.15, "Vzz_axis": "at 75° to its shortest bond (to Si)", "isotope": "87Sr", "quadrupole_coupling_size_MHz": 13.9, "highest_NQR_line_MHz": 2.32}, "Sr6": {"Vzz_1e21_V_per_m2": -1.12, "asymmetry": 0.52, "Vzz_axis": "at 47° to its shortest bond (to Si)", "isotope": "87Sr", "quadrupole_coupling_size_MHz": 8.26, "highest_NQR_line_MHz": 1.35}, "Si1": {"Vzz_1e21_V_per_m2": -2.8, "asymmetry": 0.76}, "Si2": {"Vzz_1e21_V_per_m2": 1.05, "asymmetry": 0.82}, "Si3": {"Vzz_1e21_V_per_m2": -3.67, "asymmetry": 0.12}, "Si4": {"Vzz_1e21_V_per_m2": -3.34, "asymmetry": 0.91}, "Si5": {"Vzz_1e21_V_per_m2": -3.9, "asymmetry": 0.65}, "Si6": {"Vzz_1e21_V_per_m2": -2.71, "asymmetry": 0.61}, "Si7": {"Vzz_1e21_V_per_m2": 3.5, "asymmetry": 0.71}, "Si8": {"Vzz_1e21_V_per_m2": 1.9, "asymmetry": 0.45}}}, "ground_state": {"method": "r²SCAN", "program": "dft", "energy_above_hull_meV_per_atom": 27, "magnetic_order": "none"}, "notes_on_the_results": {"notes": ["At Si1, Si2, Si3, Si4, Si5, Si6, Si7 and Si8, a coarser mesh of k-points may change the gradient by up to a quarter, or by 0.04 × 10²¹ V/m² where it is small.", "Where the asymmetry is near 1, Vzz's sign and axis say little."]}, "run_times": {"this_property": ["r²SCAN single point with electric field gradients, 2 runs (19 atoms): 21 s (240 k-points) and 24 s (400 k-points) on 16 vCPUs (AMD EPYC)."]}}